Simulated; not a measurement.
{"formula": "SrAgSb", "space_group": "P6_3/mmc", "property": "Mössbauer parameters", "of": {"nucleus": "121Sb"}, "method": {"name": "r²SCAN+rVV10", "program": "dft", "known_error": "In our tests its isomer shifts missed 16 measured ones by 0.5 mm/s on average, and its quadrupole couplings missed 83 measured ones of various elements, three of them Sb's, by 10% in the median."}, "notes": ["The parameters are for atoms at rest. Velocities are for the γ ray of 37.13 keV. The coupling is eQVzz, for the ground level's tabulated quadrupole moment Q of −543 mb (Stone, IAEA, INDC(NDS)-0833, 2021).", "The isomer shift is against InSb, from the density at the nucleus by a straight line that is fitted to the measured shifts of 16 sites. In our tests that line put InSb itself at +0.47 mm/s, and not at zero. How well it ranks similar crystals hasn't been tested.", "Spin–orbit coupling is left out, which can move the gradients at and beside Sb. In our tests it moved some heavy elements' by next to nothing, and Bi's in Bi₂Se₃ by over half.", "The remaining notes are on the crystal's structure and ground state.", "With spin–orbit coupling a gap in r²SCAN+rVV10 is usually too narrow, so it needn't be nearer the real one than the gap without."], "caution": "The crystal's structure or ground state is in some doubt; see the notes after the results.", "structure": {"cell": {"a": 4.762, "c": 8.556}, "sites": [["Sr", "2a", 0, 0, 0], ["Ag", "2c", "1/3", "2/3", 0.25], ["Sb", "2d", "1/3", "2/3", 0.75]], "relaxed_in": "r²SCAN+rVV10", "starting_structure": "a calculated one from the Open Quantum Materials Database"}, "values": {"sites": {"Sb": {"isomer_shift_mm_per_s": 1.71, "quadrupole_coupling_mm_per_s": 5.53, "Vzz_1e21_V_per_m2": -12.6, "asymmetry": 0, "Vzz_axis": "along c"}}}, "ground_state": {"method": "r²SCAN+rVV10", "program": "dft", "energy_above_hull_meV_per_atom": 0, "magnetic_order": "none"}, "notes_on_the_results": {"notes": ["By Löwdin's projections, Sb's valence shell holds 1.51 s and 4.10 p electrons, of which the p orbital along the axis of Vzz holds 1.46 electrons, and the two across it 1.32 each on average. These counts move charge from anions to cations, so they compare only between sites with like neighbours, and to about 0.03 electron. In our tests an imbalance of under 0.2 electron followed the gradient poorly. In a few test crystals an s electron was worth about −19 mm/s of shift, and a p electron +1.", "The remaining notes are on the crystal's structure and ground state.", "Learned potentials relaxed some other structures of this formula and put them higher, and DFT didn't calculate them, so one may still be lower.", "In r²SCAN+rVV10, a gap as narrow as this crystal's is often half the real one, or less."]}, "run_times": {"this_property": ["r²SCAN+rVV10 single point with electric field gradients (6 atoms, 320 k-points): 8 s on 4 vCPUs (AMD EPYC).", "r²SCAN+rVV10 single point (6 atoms, 320 k-points): 10 s on 4 vCPUs (AMD EPYC).", "Together these used 72 vCPU-seconds."]}}